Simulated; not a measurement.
{"formula": "Ba2SrGe2", "space_group": "P4/mbm", "property": "electric field gradients and quadrupole couplings", "method": {"name": "r²SCAN", "program": "dft", "known_error": "In our tests on 74 crystals, none a known magnet or with a U, 83 quadrupole couplings lay typically 10% from the measured ones, but small ones can be far off, and in four salts with nearly degenerate d orbitals Fe's Mössbauer splittings were mostly 1.6 to 3 times too large."}, "notes": ["The gradients are for atoms at rest. Vzz is the tensor's principal value of largest size. A coupling is the size of eQVzz/h, for the isotope's tabulated quadrupole moment Q (Stone, IAEA, INDC(NDS)-0833, 2021).", "The gradients are those of the magnetic state, whose order, uneven filling of the orbitals or slight distortion can give a site a gradient or an asymmetry that the structure's symmetry forbids. Where it makes a site's atoms differ, the largest is given. An NQR line leaves out the hyperfine field of that order, which would split it."], "caution": "Some of these results are doubtful; see the notes after them.", "values": {"sites": {"Ba": {"Vzz_1e21_V_per_m2": 10.6, "asymmetry": 0.24, "Vzz_axis": "at right angles to c", "isotope": "137Ba", "quadrupole_coupling_size_MHz": 60.7, "highest_NQR_line_MHz": 30.7}, "Sr": {"Vzz_1e21_V_per_m2": 7.89, "asymmetry": 0.0, "isotope": "87Sr", "quadrupole_coupling_size_MHz": 58.2, "highest_NQR_line_MHz": 9.7}, "Ge": {"Vzz_1e21_V_per_m2": 4.1, "asymmetry": 0.83, "isotope": "73Ge", "quadrupole_coupling_size_MHz": 19.4, "highest_NQR_line_MHz": 3.05}}}, "structure": {"cell": {"a": 8.357, "c": 5.104}, "sites": [["Ba", "4g", 0.1693, 0.6693, 0], ["Sr", "2b", 0, 0, 0.5], ["Ge", "4h", 0.3925, 0.8925, 0.5]], "relaxed_in": "r²SCAN", "starting_structure": "a calculated one from the Alexandria database"}, "ground_state": {"method": "r²SCAN", "program": "dft", "energy_above_hull_meV_per_atom": 85, "magnetic_order": "antiferromagnetic"}, "notes_on_the_results": {"notes": ["At Sr and Ge, a coarser mesh of k-points may change the gradient by up to a quarter, or by 0.04 × 10²¹ V/m² where it is small.", "Where the asymmetry is near 1, Vzz's sign and axis say little.", "The remaining notes are on the crystal's structure and ground state.", "Only some starts reach its moments, and DFT often gives such a metal moments that the real one lacks, so this one's may not be real."]}, "run_times": {"this_property": ["r²SCAN single point with electric field gradients, 2 runs (20 atoms, spin-polarised): 72 s (150 k-points) and 1.7 min (256 k-points) on 16 vCPUs (Intel Xeon)."]}}